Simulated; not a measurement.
{"formula": "BaHfSi2O7", "space_group": "C2", "property": "refractive index and optical absorption", "method": {"name": "r²SCAN by independent particles, moved to HSE06's gap, without excitons, local fields, phonons or spin–orbit coupling", "program": "dft", "known_error": "In our tests on 54 crystals with direct gaps over 1.2 eV, it missed the refractive index measured below the gap by 3% on average, while Abbe numbers were about a quarter too high, and absorption near the edge was often only half the measured."}, "notes": ["The onsets share the error of HSE06's gap. In our tests on 19 crystals other than halides to which it gave over 6 eV, HSE06 missed the measured gap, mostly an edge of absorption, by 0.65 eV on average, and was usually too narrow.", "The remaining notes are on the crystal's structure and ground state.", "The gap in r²SCAN is typically 20 to 30% too narrow, by our tests."], "values": {"refractive_index_at_long_wavelengths": 1.76, "electronic_permittivity": 3.11, "refractive_index_at_589_nm": 1.78, "refractive_index_at_589_nm_by_polarisation": {"at 6° from c": 1.76, "along b": 1.79, "nearly perpendicular to the bc plane": 1.8}, "birefringence_at_long_wavelengths": 0.04, "birefringence_at_589_nm": 0.041, "abbe_number": 57, "onset_of_direct_absorption_at_1_per_μm_eV": 6.79, "onset_above_band_gap_eV": 0.11, "onset_of_direct_absorption_at_10_per_μm_eV": 7.04, "direct_absorption_at_589_nm_per_μm": 0, "efficiency_of_an_ideal_solar_cell_0.5_μm_thick_by_direct_absorption_percent": 0.0}, "structure": {"cell": {"a": 7.177, "b": 8.806, "c": 4.706, "beta": 99.01}, "sites": [["Ba", "2a", 0, 0, 0], ["Hf", "2a", 0, 0.5934, 0], ["Si", "4c", 0.2068, 0.27, 0.4304], ["O", "2b", 0, 0.202, 0.5], ["O", "4c", 0.1473, 0.7687, 0.2733], ["O", "4c", 0.1626, 0.4291, 0.2522], ["O", "4c", 0.211, 0.6444, 0.7728]], "relaxed_in": "r²SCAN", "starting_structure": "a calculated one from the Alexandria database"}, "ground_state": {"method": "r²SCAN", "program": "dft", "energy_above_hull_meV_per_atom": 80, "magnetic_order": "none"}, "notes_on_the_results": {"notes": ["Every transition is moved up by 1.10 eV, which makes the least direct gap 6.73 eV, as in HSE06. The band gap in HSE06 is 6.67 eV, and without phonons nothing is absorbed between the two.", "The transition across r²SCAN's least direct gap, at Γ, is weak: its Kane energy 2|p|²/m is 0.49 eV, as a mean over polarisations. The first transition at that point whose mean Kane energy is 1 eV or more lies 0.91 eV higher.", "Some polarisation reaches 1 per μm at 6.75 eV, and at 6.88 eV all of them do, a spread of 0.12 eV. The first polarisation lies at 26° from c and the last at 46° from a, 80° apart.", "Up to 14 eV, the mean ε₂, smoothed by 0.1 eV, has peaks of 3.0 at 8.3 eV, 3.0 at 9.7 eV and 3.5 at 11.6 eV."]}, "run_times": {"this_property": ["HSE06 single point with band energies (11 atoms, 36 k-points, bands at 6 k-points): 16 s on 16 vCPUs (AMD EPYC).", "r²SCAN single point with independent-particle optics (11 atoms, 120 k-points, 60-point k-mesh for the optics, 88 bands, k·p interpolation between the k-points): 43 s on 4 vCPUs (AMD EPYC).", "r²SCAN single point with independent-particle optics (11 atoms, 120 k-points, 1 k-point for the optics, 33 empty bands): 19 s on 4 vCPUs (AMD EPYC).", "Together these used 8.4 vCPU-minutes."]}}